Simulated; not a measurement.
{"formula": "Cs2CuNbSe4", "space_group": "Fddd", "property": "relaxed structure and ground state", "method": {"name": "RPBE", "program": "dft", "in_general": "The crystal is relaxed with density functional theory in a plane-wave PAW code, using RPBE, a GGA functional, with spin. DFT starts from a learned potential's guess (PET-MAD or PET-OMat) where that lies near the starting structure, and from the starting structure too where the guess goes far. A few collinear magnetic orders are tried wherever a moment survives, and the relaxation keeps the starting symmetry unless such an order lowers it. All this is at 0 K, for perfectly ordered crystals, without zero-point energy, spin–orbit coupling, a Hubbard U or long-range dispersion forces."}, "structure": {"origin_choice": 2, "cell": {"a": 5.908, "b": 15.569, "c": 27.375}, "sites": [["Cs", "16g", 0.125, 0.125, 0.449], ["Cu", "8a", 0.125, 0.125, 0.125], ["Nb", "8b", 0.125, 0.125, 0.625], ["Se", "32h", 0.1171, 0.2849, 0.926]], "relaxed_in": "RPBE", "starting_structure": "a measured one from the Crystallography Open Database", "before_relaxation": {"space_group": "Fddd", "origin_choice": 2, "cell": {"a": 5.804, "b": 14.486, "c": 25.418}, "sites": [["Cs", "16g", 0.125, 0.125, 0.4469], ["Cu", "8a", 0.125, 0.125, 0.125], ["Nb", "8b", 0.125, 0.125, 0.625], ["Se", "32h", 0.1181, 0.2796, 0.9292]]}}, "values": {"volume_Å3_per_atom": 39.34, "density_g_per_cm3": 3.89, "formation_energy_eV_per_atom": -0.995, "band_gap_eV": 1.67, "least_direct_gap_eV": 1.94, "magnetic_order": "none"}, "measured": ["Measured at 293 K: a = 5.804 Å, b = 14.486 Å and c = 25.418 Å (Rumpf et al., European Journal of Solid State and Inorganic Chemistry 34, 1187, 1997; COD 4030903). The relaxed volume is 17.8% larger. In the measured cell, the relaxed fractional coordinates put every atom within 0.12 Å of its measured place."], "notes_on_the_results": {"notes": ["Relaxed Cs₂CuNbSe₄: space group Fddd, 16 atoms in the primitive cell, 39.34 Å³ per atom, 3.89 g/cm³", "Neighbours: Cs has 8 Se at 3.88 to 4.23 Å. Cu has 4 Se at 2.50 Å and 2 Nb at 2.95 Å [CuSe₄ tetrahedron, angles 105 to 112°]. Nb has 4 Se at 2.44 Å and 2 Cu at 2.95 Å [NbSe₄ tetrahedron]. Se has 1 Nb at 2.44 Å, 1 Cu at 2.50 Å (Nb–Se–Cu 73°) and 4 Cs at 3.88 to 4.23 Å.", "Formation energy: −0.995 eV per atom, from bcc Cs (space group Im-3m), fcc Cu (space group Fm-3m), bcc Nb (space group Im-3m) and trigonal Se (space group P3_121).", "Magnetism: no moments survive from a start with parallel spins.", "Band gap (RPBE): 1.67 eV, indirect, from a point near k = (0.52, 0.08, 0.73) to Γ. The least direct gap is 1.94 eV, at a point near k = (0.47, 0, 0). Here k is in the reciprocal axes of the conventional cell."]}, "run_times": {"this_calculation": ["RPBE single point (16 atoms, 20 k-points, spin-polarised): 16 s on 4 vCPUs (AMD EPYC).", "RPBE relaxation, 2 runs (16 atoms, 20 k-points): 23 s (4 steps) and 28 s (6 steps) on 4 vCPUs (AMD EPYC).", "RPBE relaxation (16 atoms, 80 k-points, 2 steps): 11 s on 16 vCPUs (AMD EPYC).", "RPBE single point with band energies, 3 runs (16 atoms, 20 k-points): from 20 s (bands at 15 k-points) to 27 s (bands at 30 k-points) on 4 vCPUs (AMD EPYC), summing to 70 s.", "Together these used 12 vCPU-minutes."]}}